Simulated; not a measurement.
{"formula": "NiIn2SnTe", "space_group": "P4/mmm", "property": "Bader charges", "method": {"name": "r²SCAN+rVV10, with Bader's analysis of the density", "program": "our DFT code", "known_error": "In our tests on over 100 crystals, our DFT code's and VASP's mean charges of an element differed by 0.01 e in the median, and by about 0.3 e at most, in perchlorates, where our DFT code's match a calculation with all the electrons."}, "notes": ["A Bader charge is not an oxidation state: in a salt it's usually smaller, and in an alloy it also counts how the atoms share the space.", "Our own script averages the atoms' charges, and gives any maximum of the density on a bond between two like atoms of a non-metal or metalloid to those atoms.", "Electrons between the atoms, as in an electride, count as an atom's unless the density has a maximum there.", "The values leave out spin–orbit coupling."], "structure": {"cell": {"a": 5.011, "c": 4.909}, "sites": [["Ni", "1a", 0, 0, 0], ["In", "2f", 0, 0.5, 0], ["Sn", "1b", 0, 0, 0.5], ["Te", "1d", 0.5, 0.5, 0.5]], "relaxed_in": "r²SCAN+rVV10", "starting_structure": "a calculated one from the Alexandria database"}, "values": {"mean_charges_e": {"Ni": -0.63, "In": 0.51, "Sn": 0.5, "Te": -0.89}, "mean_basin_volumes_Å3": {"Ni": 15.4, "In": 22.5, "Sn": 24.2, "Te": 38.6}}, "ground_state": {"method": "r²SCAN+rVV10", "program": "our DFT code", "energy_above_hull_meV_per_atom": 139, "magnetic_order": "none"}, "run_times": {"this_property": ["Our DFT code, r²SCAN+rVV10 single point with Bader charges (5 atoms, 686 k-points): 18 s on 4 vCPUs (AMD EPYC)."]}}